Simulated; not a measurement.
{"formula": "NaGeVSe3", "space_group": "P2_1/m", "property": "band gap", "method": {"name": "HSE06, without phonons or spin–orbit coupling", "program": "dft", "known_error": "In our tests on 44 magnetic insulators of 3d metals, HSE06 missed the measured gap, mostly an edge of absorption, by 0.7 eV on average, and was usually too wide."}, "notes": ["The least direct gap is taken within one spin.", "HSE06 can open a false gap in a magnetic chalcogenide, pnictide or intermetallic compound of V, Cr, Fe, Co or Ni that is really a metal, or make a real gap far too wide: in one of our tests three times the measured one.", "Coordinates of k are in the reciprocal axes of the conventional cell.", "The remaining notes are on the crystal's structure and ground state.", "r²SCAN+rVV10 can choose the wrong magnetic order, or give one to a crystal that really has none."], "caution": "The crystal's structure or ground state is in some doubt; see the notes after the results.", "structure": {"cell": {"a": 7.017, "b": 3.779, "c": 10.557, "beta": 102.7}, "sites": [["Na", "2e", 0.0565, 0.25, 0.1814], ["Ge", "2e", 0.3846, 0.25, 0.5578], ["V", "2e", 0.5399, 0.25, 0.1297], ["Se", "2e", 0.2581, 0.25, 0.942], ["Se", "2e", 0.6298, 0.25, 0.7646], ["Se", "2e", 0.7955, 0.25, 0.3592]], "relaxed_in": "r²SCAN+rVV10", "starting_structure": "a calculated one from the Open Quantum Materials Database"}, "values": {"band_gap_eV": 0.1, "gap_type": "between opposite spins", "valence_top_at": "Γ", "conduction_bottom_at": "zone-boundary point k = (0, 0, 0.5)", "least_direct_gap_eV": 0.21, "least_direct_gap_at": "zone-boundary point k = (0, 0, 0.5)"}, "ground_state": {"method": "r²SCAN+rVV10", "program": "dft", "energy_above_hull_meV_per_atom": 35, "band_gap_eV": 0.22, "magnetic_order": "ferromagnetic", "kind_of_order_is_decided_in_this_method": false}, "notes_on_the_results": {"notes": ["The valence top is in the minority spin, and the conduction bottom in the other.", "The remaining notes are on the crystal's structure and ground state.", "The magnetic order is undecided, since the lowest states are too close to rank with confidence.", "Calculated moments can open a gap as narrow as this crystal's in one that is really a metal, as r²SCAN's do in TaSe₂, though a real gap may also be wider."]}, "run_times": {"this_property": ["HSE06 single point with band energies, 4 runs (12 atoms, 30 k-points, spin-polarised): from 32 s (bands at 8 k-points) to 1.8 min (bands at 5 k-points) on 16 vCPUs, summing to 4.0 min.", "PBEsol+U single point, 6 runs (12 atoms, 12 k-points, spin-polarised): 15 to 24 s each on 4 vCPUs (Intel Xeon), summing to 1.9 min.", "PBEsol+U search for the lowest filling of the orbitals (12 atoms, 12 k-points, spin-polarised, light settings): 66 s on 4 vCPUs (Intel Xeon).", "Together these used 76 vCPU-minutes."]}}